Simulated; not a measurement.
{"formula": "MnSc2S4", "space_group": "C2/m", "property": "orbital make-up of the electronic states", "method": {"name": "r²SCAN, with Löwdin's projections of the states", "program": "our DFT code", "known_error": "In our tests on 61 crystals, our DFT code and VASP agreed within 0.05 eV on a centre and 1 point on a share nine times in ten, but another choice of orbitals often changes a share by 10 to 60% of itself, and typically moves a centre by 0.1 eV, or by 0.3 for an early metal's d and 0.7 for a metal's p."}, "notes": ["Our DFT code projects the states on free atoms' orbitals, made orthogonal by Löwdin's method, and our own script averages over energy, so counts and shares are approximate.", "A shell's centre is the mean energy of the middle 80% of its filled states, over all its element's atoms, and its marks are the means around their 10% and 90% points. Its count includes its share of the bonds, so a formally empty shell has one too.", "Energies are from the valence-band top, and states are counted down to −12 eV, or −17 for Sc 3d and S 3p. A shell may have gaps between its marks, so its centre is a mean and needn't be a level. Weight in a distant band can pull a mark far out, and the centre too.", "The shares of the highest filled and the lowest empty state are means over any states that are degenerate with them. Those within 0.3 eV can differ, since a flatter band nearby can outweigh that state.", "The rest of the states lies in shells that aren't named, such as most elements' outer s, or in no orbital, as between the atoms. Most metals' empty p shells aren't projected on, so their neighbours' counts and shares take in part of that weight.", "The d shell of Sc is wide enough to take in part of the neighbours' states, so its weight in the filled states can be too high.", "The remaining notes are on the crystal's structure and ground state.", "A non-collinear magnetic order, of which none was calculated, may be lower.", "r²SCAN can choose the wrong magnetic order, or give one to a crystal that really has none."], "caution": "The crystal's structure or ground state is in some doubt; see the notes after the results.", "structure": {"cell": {"a": 13.565, "b": 3.679, "c": 6.418, "beta": 117.73}, "sites": [["Mn", "2a", 0, 0, 0], ["Sc", "4i", 0.2681, 0, 0.2779], ["S", "4i", 0.1241, 0, 0.4402], ["S", "4i", 0.3662, 0, 0.0175]], "relaxed_in": "r²SCAN", "starting_structure": "a calculated one from the Alexandria database"}, "values": {"filled_shells": {"Mn 3d": {"electrons_per_atom": 5.3, "centre_eV": -2.69, "lower_mark_eV": -4.1, "upper_mark_eV": -0.7}, "Sc 3d": {"electrons_per_atom": 1.6, "centre_eV": null, "lower_mark_eV": null, "upper_mark_eV": -1.1}, "S 3p": {"electrons_per_atom": 4.9, "centre_eV": -2.59, "lower_mark_eV": -4.3, "upper_mark_eV": -1.0}}, "shares_within_0.3_eV_of_the_valence_band_top_percent": {"S 3p": 58, "Mn 3d": 28, "Sc 3d": 10, "the rest": 4}, "shares_within_0.3_eV_of_the_conduction_band_bottom_percent": {"Sc 3d": 55, "Mn 3d": 28, "S 3p": 8, "the rest": 9}, "shares_of_the_highest_filled_state_percent": {"S 3p": 74, "Mn 3d": 19, "Sc 3d": 5, "the rest": 2}, "shares_of_the_lowest_empty_state_percent": {"Sc 3d": 56, "Mn 3d": 27, "S 3p": 7, "the rest": 10}}, "ground_state": {"method": "r²SCAN", "program": "our DFT code", "energy_above_hull_meV_per_atom": 35, "magnetic_order": "antiferromagnetic"}, "notes_on_the_results": {"notes": ["Part of Sc 3d lies far down, among the s bands, which pull its lower mark down to −9.5 eV, and can pull its centre too, which comes out at −2.97 eV, so neither is given as a value.", "The remaining notes are on the crystal's structure and ground state.", "The crystal lies 35 meV per atom above another structure of this formula, a measured one (COD 1532031) in space group Fd-3m.", "Without a U, the gap in r²SCAN of a compound with moments on an open d shell can be several times too narrow."]}, "run_times": {"this_property": ["Our DFT code, r²SCAN single point with density of states (14 atoms, 84 k-points, 675-point k-mesh for the density of states, spin-polarised): 46 s on 16 vCPUs (AMD EPYC)."]}}